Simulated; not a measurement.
{"material": "amorphous Ge₂₅Ga₁₉Se₄₆Te₁₀", "family": "infrared chalcogenide glasses", "design": {"base": "Se", "second": "Te", "second_percent": 10, "third": "Ge", "third_percent": 25, "fourth": "Ga", "fourth_percent": 19}, "nominal_atomic_percent": {"Ga": 19.0, "Ge": 25.0, "Se": 46.0, "Te": 10.0}, "method": "One cell of this glass, which learned potentials quenched from the melt and DFT then relaxed. One cell's values scatter about the glass's. The melts were cooled under a load, which was chosen to bring six trial glasses near their measured densities. So fast a quench leaves more disorder than a real glass has, and the composition may really crystallise or unmix. VASP then calculated the cells in r²SCAN+rVV10 at one k-point, without spin. A cell counts as relaxed if no force is over 0.15 eV/Å. A learned potential proposes how the ions follow a strain or a field, and directions in which it slides are pinned. That can leave one cell's modulus a fifth too high. The moduli are Voigt's averages, an upper bound. Neighbours are counted within 0.4 Å of the sum of their covalent radii but not across four-membered rings, and their means are over the atoms. The mean bond length averages each kind of bond's median. The formation energy is from the elements' crystals and molecules, whose runs had their own cutoff and k-meshes, with no correction. The electrons' responses are plain r²SCAN's. The spectrum is of independent electrons on a finer mesh, with the empty bands raised by HSE06's shift. Tauc's line is fitted where α is 100,000 to 400,000 per cm. The index is at 1550 nm, from that spectrum alone. The index leaves out the defects' absorption, below the Tauc gap or under 0.25 eV in r²SCAN. A nearly gapless cell's index can be a fifth from the others'.", "check_against_measurements": {"summary": "Against measurements on chalcogenide films and glasses, this method's mean error, and its root-mean-square error in a change, were: density 3% low and 4% (32 cases, and 1 with no value); Young's modulus 14% low and 20% (32 cases); index 7% high and 11% (18 cases); dielectric constant κ 4% high and 24% (8 cases, and 2 with no value); Tauc gap 22% low and 29% (27 cases). Over amorphous materials of all sorts, they were 1% high and 2% for 50 bond lengths, and 1% high and 13% for 53 coordination numbers. Between like materials the Tauc gap did no better than predicting no change. There were too few cases to judge dielectric constant κ. No formation energy or thermal conductivity was compared.", "properties": {"density": {"bar": "met", "least_change_taken_as_resolved": "10%"}, "Young's modulus": {"bar": "missed, with an error in a change of 20%, against a bar of 13% and 44% for predicting no change", "least_change_taken_as_resolved": "22%"}, "refractive index": {"bar": "missed, with an error in a change of 11%, against a bar of 3.5% and 22% for predicting no change", "least_change_taken_as_resolved": "13%"}, "mean bond length": {"bar": "missed, with an error in a change of 2.7% among films, against a bar of 2% and 22% for predicting no change", "least_change_taken_as_resolved": "4%"}, "mean coordination number": {"bar": "missed, with an error in a change of 13% (15% among films), against a bar of 10% and 69% for predicting no change", "least_change_taken_as_resolved": "17%"}}, "failed": {"Tauc gap, between like materials": "an error in a change of 29%, against a bar of 9% and 24% for predicting no change"}}, "doubts": ["Its gap in r²SCAN is under 0.25 eV on the spectrum's finer mesh, and defect levels often inflate such a cell's ε∞, which here is 9.3."], "atoms_in_the_cell": {"Ga": 20, "Ge": 26, "Se": 48, "Te": 10}, "density_g_per_cm3": 4.805, "youngs_modulus_gpa": 30.431, "mean_coordination": 3.135, "mean_bond_length_angstrom": 2.524, "formation_energy_ev_per_atom": -0.309, "static_dielectric_constant": 15.908, "refractive_index": 3.057, "tauc_gap_ev": 1.184, "bulk_modulus_gpa": 21.63, "shear_modulus_gpa": 12.023, "electronic_dielectric_constant": 9.344, "hse06_gap_between_levels_at_gamma_ev": 0.539, "failures": [], "structure_from_the_learned_potential": {"cubic_cell_side_angstrom": 14.185, "positions_angstrom": {"Ga": [[4.262, 4.796, 12.544], [2.65, 1.551, 10.886], [8.824, 13.423, 2.195], [13.754, 3.711, 1.392], [2.862, 10.559, 12.158], [12.012, 13.8, 6.679], [11.93, 9.835, 7.533], [6.723, 7.467, 9.923], [7.76, 12.887, 12.973], [2.116, 1.42, 2.919], [5.01, 3.61, 2.046], [13.02, 6.592, 3.32], [9.085, 10.033, 0.879], [12.474, 0.696, 2.914], [6.123, 9.449, 13.096], [0.576, 8.208, 5.497], [12.206, 6.284, 7.023], [1.516, 0.937, 7.617], [0.386, 0.35, 13.86], [0.072, 11.61, 6.291]], "Ge": [[5.787, 10.772, 9.64], [1.193, 3.523, 10.445], [10.938, 5.101, 11.403], [4.402, 12.422, 11.538], [5.773, 7.583, 2.1], [12.995, 4.272, 10.254], [10.91, 13.506, 13.748], [8.377, 12.949, 6.376], [2.678, 8.509, 0.791], [3.187, 12.623, 5.406], [8.492, 1.864, 11.566], [10.842, 6.709, 0.757], [5.323, 3.02, 6.272], [5.92, 0.614, 4.974], [9.093, 3.06, 3.9], [10.256, 13.36, 10.225], [9.478, 4.901, 9.284], [6.786, 5.379, 4.231], [4.131, 9.442, 6.607], [6.194, 10.182, 5.404], [5.996, 3.943, 9.887], [12.447, 8.56, 11.037], [11.443, 2.005, 13.608], [12.47, 2.589, 8.459], [10.905, 8.859, 3.776], [13.941, 10.283, 12.763]], "Se": [[13.56, 8.958, 3.535], [10.016, 4.028, 13.301], [11.6, 2.746, 1.986], [4.656, 4.64, 8.135], [8.033, 2.905, 9.166], [11.263, 12.965, 2.029], [3.298, 11.546, 7.528], [10.644, 6.327, 3.426], [9.601, 11.33, 13.064], [13.508, 6.095, 1.0], [10.893, 1.562, 10.907], [0.451, 14.026, 2.051], [7.695, 3.914, 5.913], [11.848, 11.557, 5.717], [8.317, 6.736, 8.329], [3.363, 0.389, 8.973], [4.459, 9.601, 2.077], [2.674, 0.819, 5.428], [11.241, 10.283, 9.723], [7.736, 13.695, 10.682], [8.007, 11.241, 2.623], [0.201, 9.496, 7.5], [9.975, 0.1, 7.854], [7.596, 8.151, 0.317], [6.508, 0.019, 7.286], [1.056, 10.092, 10.715], [7.482, 9.481, 11.054], [12.472, 1.369, 5.177], [4.027, 8.389, 12.697], [0.862, 3.258, 7.932], [1.688, 10.784, 0.168], [13.974, 2.698, 13.364], [8.097, 0.544, 0.301], [2.916, 7.964, 5.246], [10.776, 8.075, 6.438], [3.82, 5.125, 0.628], [8.428, 0.644, 4.147], [10.461, 7.331, 11.93], [6.513, 5.647, 11.531], [5.219, 12.387, 4.208], [5.714, 11.8, 13.628], [14.011, 5.827, 5.436], [14.037, 13.352, 8.023], [11.331, 9.181, 1.075], [10.859, 4.254, 7.311], [7.446, 4.205, 2.181], [1.378, 11.619, 4.324], [1.182, 3.57, 3.121]], "Te": [[7.617, 10.507, 7.643], [13.194, 12.955, 12.343], [2.367, 5.74, 11.071], [5.086, 2.379, 11.755], [2.836, 0.141, 13.063], [4.516, 1.084, 1.953], [4.35, 8.452, 9.083], [7.387, 7.94, 4.345], [4.246, 4.771, 4.364], [13.595, 6.628, 9.218]]}}, "structure_relaxed_by_dft": {"cubic_cell_side_angstrom": 14.237, "positions_angstrom": {"Ga": [[4.376, 4.857, 12.553], [2.632, 1.589, 10.907], [8.773, 13.678, 2.207], [13.564, 3.567, 1.288], [2.926, 10.641, 12.26], [12.051, 13.854, 6.72], [11.92, 9.874, 7.499], [6.915, 7.545, 10.012], [7.738, 13.123, 13.044], [2.12, 1.407, 2.806], [5.178, 3.575, 2.006], [12.954, 6.601, 3.307], [9.119, 10.181, 0.924], [12.56, 0.576, 2.965], [6.193, 9.559, 13.208], [0.555, 8.236, 5.494], [12.261, 6.294, 7.012], [1.525, 0.95, 7.586], [0.376, 0.197, 13.912], [0.067, 11.638, 6.309]], "Ge": [[5.874, 10.883, 9.842], [1.228, 3.588, 10.456], [10.991, 4.988, 11.443], [4.41, 12.538, 11.557], [5.878, 7.8, 2.368], [13.058, 4.257, 10.285], [11.219, 13.385, 14.023], [8.307, 13.089, 6.403], [2.747, 8.475, 0.794], [3.232, 12.614, 5.529], [8.452, 1.892, 11.473], [10.688, 6.702, 0.785], [5.605, 3.314, 6.111], [5.856, 0.84, 5.185], [9.136, 3.152, 3.831], [10.155, 13.234, 10.19], [9.599, 4.903, 9.258], [7.06, 5.667, 3.78], [4.058, 9.477, 6.8], [6.09, 10.331, 5.721], [6.077, 3.965, 9.823], [12.37, 8.599, 11.014], [11.233, 1.737, 13.554], [12.563, 2.617, 8.452], [10.923, 8.968, 3.827], [14.07, 9.921, 13.036]], "Se": [[13.622, 8.945, 3.485], [10.011, 3.89, 13.328], [11.471, 2.449, 1.877], [4.745, 4.691, 8.063], [8.117, 2.907, 9.063], [11.219, 12.908, 2.177], [3.232, 11.576, 7.694], [10.557, 6.438, 3.465], [9.704, 11.655, 13.145], [13.306, 5.979, 0.966], [10.899, 1.374, 11.012], [0.46, 13.967, 2.069], [7.873, 4.197, 5.766], [11.892, 11.633, 5.7], [8.45, 6.792, 8.373], [3.327, 0.414, 9.001], [4.371, 9.651, 2.183], [2.729, 0.781, 5.418], [11.053, 10.202, 9.649], [7.659, 13.772, 10.701], [7.884, 11.513, 2.448], [0.124, 9.513, 7.527], [10.005, 0.12, 7.887], [7.621, 8.301, 0.438], [6.485, 0.117, 7.422], [1.075, 9.861, 10.955], [7.613, 9.569, 11.207], [12.617, 1.344, 5.191], [4.139, 8.455, 12.746], [0.804, 3.263, 7.89], [1.787, 10.783, 0.248], [13.668, 2.405, 13.305], [8.198, 0.752, 0.253], [2.912, 7.876, 5.516], [10.826, 8.089, 6.374], [4.137, 5.241, 0.601], [8.428, 0.767, 4.202], [10.508, 7.211, 12.025], [6.645, 5.639, 11.511], [5.314, 12.273, 4.409], [5.733, 11.929, 13.674], [14.036, 5.831, 5.378], [14.096, 13.394, 8.03], [11.294, 9.172, 1.026], [10.961, 4.243, 7.247], [7.611, 3.928, 1.903], [1.456, 11.578, 4.392], [1.137, 3.549, 2.816]], "Te": [[7.675, 10.666, 7.81], [13.245, 12.651, 12.559], [2.408, 5.778, 11.116], [5.093, 2.425, 11.713], [2.786, 0.2, 13.095], [4.562, 1.054, 2.026], [4.497, 8.528, 9.243], [7.419, 8.492, 4.516], [4.458, 4.919, 4.239], [13.569, 6.658, 9.278]]}}, "run_times": ["melt and quench on a learned NEP in LAMMPS, and an anneal on PET-MAD-S 1.6, 6 runs (96 to 104 atoms): 964 to 1,099 s each on 4 vCPUs (AMD EPYC).", "r²SCAN+rVV10 relaxation in VASP, 6 runs (96 to 104 atoms): 413 to 1,476 s each on 16 vCPUs (AMD EPYC, Intel Xeon).", "r²SCAN response to a field in VASP, 4 runs (96 to 104 atoms): 1,507 to 2,347 s each on 16 vCPUs (AMD EPYC, Intel Xeon).", "r²SCAN+rVV10 force constants in VASP, 4 runs (96 to 104 atoms): 477 to 585 s each on 16 vCPUs (AMD EPYC).", "r²SCAN+rVV10 elastic constants in VASP, 6 runs (96 to 104 atoms): 597 to 1,127 s each on 16 vCPUs (AMD EPYC).", "HSE06 levels in VASP, 4 runs (96 to 104 atoms): 190 to 247 s each on 16 vCPUs (AMD EPYC).", "r²SCAN optical spectrum in VASP, 4 runs (96 to 104 atoms): 285 to 758 s each on 16 vCPUs (AMD EPYC, Intel Xeon)."]}